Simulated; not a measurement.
{"formula": "Nb4CoGa", "space_group": "P4/mcc", "property": "plasma frequency and Fermi velocity", "method": {"name": "r²SCAN", "program": "The DFT code and BoltzTraP2 26.3.1", "known_error": "In our tests on 28 metals, its plasma frequencies missed the measured ones by 13% in the median and were mostly too high, most of all in the magnets Fe and FeSn, at 1.7 and 2.6 times the measured."}, "notes": ["BoltzTraP2 interpolated the bands from 684 irreducible k-points. The sums over the Fermi surface are at 300 K, without spin–orbit coupling. The plasma frequency is Drude's, unscreened. All electrons are taken to have one mean free path λ, which isn't calculated. Correlations that make electrons heavier are left out.", "The remaining notes are on the crystal's structure and ground state.", "r²SCAN puts the magnetic metals Cr, Fe and Co too low in energy beside many of their compounds, so one that has been made can seem unstable, most of all where that element is among its competing phases."], "values": {"plasma_frequency_eV": 2.52, "rms_fermi_velocity_1e5_m_per_s": 2.13, "resistivity_times_mean_free_path_1e-16_ohm_m2": 19.0, "lowest_plasma_frequency_eV": 2.44, "highest_plasma_frequency_eV": 2.56, "resistivity_times_mean_free_path_along_best_axis_1e-16_ohm_m2": 18.8, "resistivity_times_mean_free_path_along_worst_axis_1e-16_ohm_m2": 19.0}, "structure": {"cell": {"a": 6.223, "c": 5.058}, "sites": [["Nb", "8m", 0.145, 0.3314, 0], ["Co", "2a", 0, 0, 0.25], ["Ga", "2c", 0.5, 0.5, 0.25]], "relaxed_in": "r²SCAN", "starting_structure": "a calculated one from the Alexandria database"}, "ground_state": {"method": "r²SCAN", "program": "dft", "energy_above_hull_meV_per_atom": 32, "magnetic_order": "none"}, "notes_on_the_results": {"notes": ["The plasma frequency is 2.56 eV in the ab plane and 2.44 along c, with a root mean square of 2.52. On their own k-mesh, these sums have 0.88 states per eV and atom at the Fermi level.", "The resistivity times λ is 19.0 × 10⁻¹⁶ Ω m² in the ab plane and 18.8 along c, with a harmonic mean of 19.0."]}, "run_times": {"this_property": ["r²SCAN single point with band energies (12 atoms, 250 k-points, bands at 48 k-points): 22 s on 4 vCPUs (AMD EPYC).", "r²SCAN single point with band energies, 6 runs (12 atoms, 250 k-points): from 10 s (bands at 115 k-points) to 24 s (bands at 684 k-points) on 16 vCPUs (AMD EPYC), summing to 1.8 min.", "BoltzTraP2, band interpolation and Boltzmann transport, 4 runs (12 atoms): from 4 s (11 bands, 48 irreducible k-points) to 7 s (11 bands, 684 irreducible k-points) on 4 vCPUs (AMD EPYC), summing to 20 s.", "Together these used 32 vCPU-minutes."]}}